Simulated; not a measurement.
{"formula": "AgInSe2", "space_group": "I-42d", "property": "point defect", "of": {"defect": "F on Se's site"}, "method": {"name": "r²SCAN+rVV10 supercell at one k-point, searched from several starting structures in PBEsol, corrected for its size, and set against HSE06's band edges", "program": "VASP 6.6.1, with our DFT code for the band edges and the permittivity, and pydefect 0.10.1 for the correction", "known_error": "Twenty donors' levels were 0.15 eV from measured ones on average, but the seven deeper than 0.1 eV were 0.4 off and the worst 1.4; formation energies were 0.5 eV off for Schottky and Frenkel pairs, nearly all in halides, and a like calculation of neutral oxygen vacancies was 0.8 eV off."}, "notes": ["Charges from +1 to −1 were calculated, in a supercell of 48 atoms whose images lie 11.3 Å apart. There, at one mean-value k-point, away from Γ, VASP relaxed nine defect structures with PBEsol, and then, with r²SCAN+rVV10, the best at each charge that the defect held. A relaxation stops, often at its first step in the second functional, once it is predicted to gain under 4 meV more in the first or 8 meV in the second, and that gain is counted. One that runs out of steps may have up to 50 meV left. The size correction (after Kumagai and Oba) uses a static permittivity of 10.5 to 11.1 by axis, from our DFT code's perturbation theory with r²SCAN. That functional gives this crystal a direct gap of only 0.41 eV, so the permittivity is a rough one, from a coarse k-mesh that avoids the points of high symmetry.", "F₂ is taken as no richer than at 1000 K and 1 bar, and all else is at 0 K.", "A DX centre isn't ruled out, since the search has missed that deep state of charge −1 in other such donors. Only the nearest neighbours are listed, so longer bonds may be left out.", "The remaining notes are on the crystal's structure and ground state.", "r²SCAN+rVV10 puts Cu's and Ag's filled d levels too high, so such a compound's gap is typically 0.6 to 1.1 eV too narrow, and can close."], "values": {"host_band_gap_eV": 0.93, "stable_charges": [1, 0], "further_charges_may_be_stable": true, "transition_levels": [{"charges": "+1/0", "above_valence_band_eV": 0.92, "below_conduction_band_eV": 0.01, "kind": "shallow donor"}], "formation_energy_with_fermi_level_at_valence_band_top_eV": {"+1": 0.6, "0": 1.52, "-1": 2.65}, "formation_energy_with_fermi_level_in_mid_gap_eV": 1.07, "growth_for_these_energies": {"favours_the_defect": "most", "chemical_potentials_from_elements_at_0_K_eV": {"F": -3.5, "Se": -0.59}, "in_equilibrium_with": ["elemental Ag", "solid AgIn₃Se₅ (structure by analogy)", "solid InF₃ from the Materials Project"]}}, "structure": {"cell": {"a": 6.117, "c": 11.803}, "sites": [["Ag", "4a", 0, 0, 0], ["In", "4b", 0, 0, 0.5], ["Se", "8d", 0.2555, 0.25, 0.125]], "relaxed_in": "r²SCAN+rVV10", "starting_structure": "a measured one from the Crystallography Open Database"}, "ground_state": {"method": "r²SCAN+rVV10", "program": "our DFT code", "energy_above_hull_meV_per_atom": 0, "magnetic_order": "none"}, "notes_on_the_results": {"notes": ["Aligned by the mean electrostatic potential, HSE06's valence-band top lies 0.35 eV below r²SCAN+rVV10's, and its conduction-band bottom 0.23 eV above r²SCAN+rVV10's, whose gap is 0.35 eV with the supercell's settings. Unless it is said below, a deep level stays put while those edges move, so its depth changes by that edge's shift.", "The level (+1/0) is shallow: no deeper state of its electron was found by a search that began in PBEsol, and a hydrogen-like model with a calculated band mass of 0.09 free-electron masses binds it by roughly 0.011 eV. No negative state was found to be stable in the gap (though the crossing (+1/−1) lies only 0.09 eV inside the conduction band).", "At a charge of +1, it has 2 In at 2.17 Å, where Se had 2 In at 2.60 Å and 2 Ag at 2.64 Å, and lies 1.0 Å off the site.", "At a charge of −1 it or the atoms near it can rearrange, but the best such structure that was found misses being stable by 0.20 eV where it comes nearest: it has 1 In at 2.15 Å and 2 Ag at 2.46 to 2.50 Å, where Se had 2 In at 2.60 Å and 2 Ag at 2.64 Å, and lies 1.0 Å off the site, and 2 In atoms have moved 0.6 to 0.8 Å towards the defect's site."]}, "run_times": {"this_property": ["Our DFT code, r²SCAN single point, 2 runs (8 atoms): 8 s (75 k-points) and 14 s (200 k-points) on 4 vCPUs.", "Our DFT code, r²SCAN single point with band energies, 3 runs (8 atoms, 5×5×5 k-mesh): from 10 s (bands at 3 k-points) to 20 s (bands at 70 k-points) on 4 vCPUs (AMD EPYC), summing to 40 s.", "Our DFT code, HSE06 single point, 2 runs (8 atoms, 75 k-points): 35 to 37 s each on 16 vCPUs (AMD EPYC).", "Our DFT code, r²SCAN DFPT permittivity and Born charges with their ground state (8 atoms, 75 k-points): 2.3 min on 16 vCPUs (AMD EPYC).", "Our DFT code, r²SCAN DFPT Γ-point phonons with their ground state (8 atoms, 75 k-points): 11 min on 16 vCPUs (AMD EPYC).", "pydefect, finite-size charge corrections, 9 runs: 2 s each on 4 vCPUs, summing to 18 s.", "Its runs, timed or not, include those on the perfect crystal, and any on an element, but not those behind its hull of competing phases."]}}